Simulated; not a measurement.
{"formula": "C4H8Cl2O2Sn", "space_group": "P2_1/c", "property": "Bader charges", "method": {"name": "r²SCAN+rVV10, with Bader's analysis of the density", "program": "our DFT code", "known_error": "In our tests on over 100 crystals, our DFT code's and VASP's mean charges of an element differed by 0.01 e in the median, and by about 0.3 e at most, in perchlorates, where our DFT code's match a calculation with all the electrons."}, "notes": ["Sites are numbered by element in the order of the structure's list, and are given only where an element's atoms differ by 0.05 e or more.", "A Bader charge is not an oxidation state: in a salt it's usually smaller, and in an alloy it also counts how the atoms share the space.", "Our own script averages the atoms' charges, and gives any maximum of the density on a bond between two like atoms of a non-metal or metalloid to those atoms.", "The values leave out spin–orbit coupling.", "The remaining notes are on the crystal's structure and ground state.", "The gap in r²SCAN+rVV10 is typically 20 to 30% too narrow, by our tests."], "structure": {"cell": {"a": 6.723, "b": 9.917, "c": 12.293, "beta": 99.27}, "sites": [["Sn", "4e", 0.0716, 0.164, 0.2683], ["H", "4e", 0.0282, -0.0025, 0.0976], ["H", "4e", 0.0482, 0.6298, 0.0383], ["H", "4e", 0.1182, 0.1551, 0.0557], ["H", "4e", 0.2128, 0.7491, 0.117], ["H", "4e", 0.2426, 0.5731, 0.1456], ["H", "4e", 0.2886, 0.0409, 0.1354], ["H", "4e", 0.4682, 0.6594, 0.9977], ["H", "4e", 0.4545, 0.1742, 0.6331], ["C", "4e", 0.1349, 0.079, 0.1203], ["C", "4e", 0.1347, 0.6532, 0.1189], ["C", "4e", 0.2493, 0.599, 0.8599], ["C", "4e", 0.4199, 0.6884, 0.912], ["O", "4e", 0.0833, 0.6426, 0.8113], ["O", "4e", 0.2902, 0.0256, 0.3689], ["Cl", "4e", 0.3273, 0.1731, 0.8302], ["Cl", "4e", 0.3568, 0.6378, 0.407]], "relaxed_in": "r²SCAN+rVV10", "starting_structure": "a measured one from the Crystallography Open Database"}, "values": {"mean_charges_e": {"Sn": 1.93, "H": 0.08, "C": 0.23, "O": -1.28, "Cl": -0.45}, "charges_of_unlike_sites_e": {"H1": 0.06, "H2": 0.04, "H3": 0.05, "H4": 0.07, "H5": 0.07, "H6": 0.07, "H7": 0.14, "H8": 0.12, "C1": -0.44, "C2": -0.45, "C3": 1.73, "C4": 0.07, "Cl1": -0.63, "Cl2": -0.27}, "mean_basin_volumes_Å3": {"Sn": 14.8, "H": 6.6, "C": 9.9, "O": 16.3, "Cl": 30.0}}, "ground_state": {"method": "r²SCAN+rVV10", "program": "our DFT code", "energy_above_hull_meV_per_atom": 179, "magnetic_order": "none"}, "notes_on_the_results": {"notes": ["The remaining notes are on the crystal's structure and ground state.", "Its volume ends 7% smaller than in the measured structure from which it began. The calculation leaves out thermal and zero-point expansion."]}, "run_times": {"this_property": ["Our DFT code, r²SCAN+rVV10 single point with Bader charges (68 atoms, 60 k-points): 60 s on 16 vCPUs (AMD EPYC)."]}}